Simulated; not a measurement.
{"formula": "FrGdS4", "space_group": "P4/nbm", "property": "electric field gradients and quadrupole couplings", "method": {"name": "r²SCAN+rVV10", "program": "dft", "known_error": "In our tests on 74 crystals, none a known magnet or with a U, 83 quadrupole couplings lay typically 10% from the measured ones, but small ones can be far off, and in four salts with nearly degenerate d orbitals Fe's Mössbauer splittings were mostly 1.6 to 3 times too large."}, "notes": ["The gradients are for atoms at rest. Vzz is the tensor's principal value of largest size. A coupling is the size of eQVzz/h, for the isotope's tabulated quadrupole moment Q (Stone, IAEA, INDC(NDS)-0833, 2021).", "Spin–orbit coupling is left out, which can move the gradients at and beside Gd. In our tests it moved some heavy elements' by next to nothing, and Bi's in Bi₂Se₃ by over half.", "The gradient at Gd is less sure than the known error says: in our tests on three metals, Gd's was 0.4 to 1.6 times the measured one.", "We haven't compared a gradient at Fr with measurement, so the known error doesn't cover it.", "The gradients are those of the magnetic state, whose order, uneven filling of the orbitals or slight distortion can give a site a gradient or an asymmetry that the structure's symmetry forbids. Where it makes a site's atoms differ, the largest is given. An NQR line leaves out the hyperfine field of that order, which would split it.", "The remaining notes are on the crystal's structure and ground state.", "Nearly all the compounds of Fr from which the hull is built are copies of like elements' compounds, so a missing competing phase is likelier than usual.", "The gap in r²SCAN+rVV10 is typically 20 to 30% too narrow, by our tests.", "r²SCAN+rVV10 can choose the wrong magnetic order, or give one to a crystal that really has none."], "structure": {"origin_choice": 2, "cell": {"a": 5.989, "c": 8.753}, "sites": [["Fr", "2a", 0.25, 0.25, 0], ["Gd", "2b", 0.25, 0.25, 0.5], ["S", "8m", 0.1258, 0.8742, 0.3142]], "relaxed_in": "r²SCAN+rVV10", "starting_structure": "a guess, made by putting other elements into another crystal's structure, with its cell estimated from like compounds, by learned potentials and a fit to DFT's volumes"}, "values": {"sites": {"Fr": {"Vzz_1e21_V_per_m2": -33.5, "asymmetry": 0.0}, "Gd": {"Vzz_1e21_V_per_m2": 3.96, "asymmetry": 0.0, "isotope": "155Gd", "quadrupole_coupling_size_MHz": 122, "highest_NQR_line_MHz": 60.8}, "S": {"Vzz_1e21_V_per_m2": 25.7, "asymmetry": 0.05, "Vzz_axis": "at right angles to c (towards a neighbouring S)", "isotope": "33S", "quadrupole_coupling_size_MHz": 43.1, "highest_NQR_line_MHz": 21.5}}}, "ground_state": {"method": "r²SCAN+rVV10", "program": "dft", "energy_above_hull_meV_per_atom": 8, "magnetic_order": "antiferromagnetic"}, "notes_on_the_results": {"notes": ["Among the atoms of S, Vzz lies along 2 different directions.", "By Löwdin's projections, S's p orbital along the axis of Vzz holds 1.05 electrons, and the two across it 1.74 each on average. These counts move charge from anions to cations, so they compare only between sites with like neighbours, and to about 0.03 electron. In our tests such counts followed large changes of a gradient, but not always those of about 10%."]}, "run_times": {"this_property": ["r²SCAN+rVV10 single point with electric field gradients (12 atoms, 150 k-points, spin-polarised): 17 s on 16 vCPUs (AMD EPYC).", "r²SCAN+rVV10 single point (12 atoms, 150 k-points, spin-polarised): 20 s on 16 vCPUs (AMD EPYC).", "Together these used 9.9 vCPU-minutes."]}}